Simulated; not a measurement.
{"formula": "Fe3Ni7Pd2", "space_group": "C2/m", "property": "plasma frequency and Fermi velocity", "method": {"name": "r²SCAN", "program": "The DFT code and BoltzTraP2 26.3.1", "known_error": "In our tests on 28 metals, its plasma frequencies missed the measured ones by 13% in the median and were mostly too high, most of all in the magnets Fe and FeSn, at 1.7 and 2.6 times the measured."}, "notes": ["BoltzTraP2 interpolated the bands from 1026 irreducible k-points. The sums over the Fermi surface are at 300 K, without spin–orbit coupling. The plasma frequency is Drude's, unscreened. All electrons are taken to have one mean free path λ, which isn't calculated. Correlations that make electrons heavier are left out.", "These are the figures of the magnetic order that is given, and can change much with that order.", "The remaining notes are on the crystal's structure and ground state.", "r²SCAN puts the magnetic metals Cr, Fe and Co too low in energy beside many of their compounds, so one that has been made can seem unstable, most of all where that element is among its competing phases.", "r²SCAN can give a metal moments that are too large, or that the real one lacks, and can choose the wrong order."], "structure": {"cell": {"a": 13.105, "b": 2.579, "c": 8.33, "beta": 90.27}, "sites": [["Fe", "2a", 0, 0, 0], ["Fe", "4i", 0.2259, 0, 0.2484], ["Ni", "2c", 0, 0, 0.5], ["Ni", "4i", 0.1174, 0, 0.7485], ["Ni", "4i", 0.3314, 0, 0.4941], ["Ni", "4i", 0.3323, 0, 0.0058], ["Pd", "4i", 0.4453, 0, 0.7478]], "relaxed_in": "r²SCAN", "starting_structure": "a calculated one from the Alexandria database"}, "values": {"plasma_frequency_eV": 5.57, "rms_fermi_velocity_1e5_m_per_s": 3.95, "resistivity_times_mean_free_path_1e-16_ohm_m2": 9.03, "lowest_plasma_frequency_eV": 4.77, "highest_plasma_frequency_eV": 6.64, "resistivity_times_mean_free_path_along_best_axis_1e-16_ohm_m2": 5.05, "resistivity_times_mean_free_path_along_worst_axis_1e-16_ohm_m2": 15.3, "spin_polarisation_of_current_percent": 67}, "ground_state": {"method": "r²SCAN", "program": "dft", "energy_above_hull_meV_per_atom": 119, "magnetic_order": "ferromagnetic"}, "notes_on_the_results": {"notes": ["The plasma frequency is 6.64 eV along b, 5.12 along a and 4.77 along c, with a root mean square of 5.57.", "The resistivity times λ is 5.05 × 10⁻¹⁶ Ω m² along b, 14.4 at 16° from a and 15.3 at 16° from the normal to the ab plane, with a harmonic mean of 9.03.", "The mean plasma frequency is 5.09 eV for the majority spin and 2.27 eV for the minority spin, which add in squares. In these sums the two spins have 0.14 and 0.75 states per eV and atom, with root-mean-square velocities of 9.14 and 1.75 × 10⁵ m/s. With one relaxation time, the current's spin polarisation is 67%, in favour of the majority spin."]}, "run_times": {"this_property": ["r²SCAN single point with band energies, 11 runs (12 atoms, 640 k-points, spin-polarised): from 33 s (bands at 160 k-points) to 1.8 min (bands at 256 k-points) on 16 vCPUs, summing to 11 min.", "BoltzTraP2, band interpolation and Boltzmann transport, 3 runs (12 atoms): from 47 s (27 bands, 148 irreducible k-points) to 53 s (28 bands, 389 irreducible k-points) on 4 vCPUs (AMD EPYC), summing to 2.5 min.", "Together these used 3.0 vCPU-hours."]}}